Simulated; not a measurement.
{"formula": "TaRhS4", "space_group": "Pmn2_1", "property": "band gap", "method": {"name": "HSE06, without phonons or spin–orbit coupling, but for the values that name the coupling", "program": "dft"}, "notes": ["HSE06's band edges were sought on its k-mesh, at points where the ground state's bands lie at or near their edges, and where its own levels pointed to a narrower gap. So a place that symmetry doesn't fix is usually taken from those bands, and is only rough.", "The change that spin–orbit coupling makes to the gap is from HSE06 made self-consistent with it.", "Coordinates of k are in the reciprocal axes of the conventional cell."], "structure": {"cell": {"a": 3.447, "b": 11.398, "c": 11.79}, "sites": [["Rh", "2a", 0, 0.0347, 0], ["Rh", "2a", 0, 0.2357, 0.498], ["Ta", "2a", 0, 0.5527, 1.001], ["Ta", "2a", 0, 0.7535, 0.4986], ["S", "2a", 0, 0.057, 0.3955], ["S", "2a", 0, 0.1907, 0.8635], ["S", "2a", 0, 0.3528, 0.1108], ["S", "2a", 0, 0.3907, 0.636], ["S", "2a", 0, 0.5535, 0.3899], ["S", "2a", 0, 0.7018, 0.8675], ["S", "2a", 0, 0.8563, 0.102], ["S", "2a", 0, 0.9039, 0.6311]], "relaxed_in": "r²SCAN+rVV10", "starting_structure": "a guess, made by putting other elements into another crystal's structure, and relaxing or resizing it with learned potentials"}, "values": {"band_gap_eV": 1.01, "gap_type": "indirect, but nearly direct", "valence_top_at": "near k = (0.06, 0.49, 0.4)", "conduction_bottom_at": "Γ", "least_direct_gap_eV": 1.03, "least_direct_gap_at": "Γ", "band_gap_with_spin_orbit_eV": 0.99, "least_direct_gap_with_spin_orbit_eV": 1.02}, "ground_state": {"method": "r²SCAN+rVV10", "program": "dft", "energy_above_hull_meV_per_atom": 0, "band_gap_eV": 0.52, "band_gap_with_spin_orbit_eV": 0.52, "magnetic_order": "none"}, "notes_on_the_results": {"on_the_method": {"known_error": "In our tests on 13 compounds of Ru, Rh or Os without moments, to which it gave under 2.3 eV, HSE06's gap was always wider than the measured one, by 0.35 eV on average."}}, "run_times": {"this_property": ["HSE06 single point with band energies (24 atoms, 32 k-points, bands at 1 k-point): 67 s on 32 vCPUs (AMD EPYC).", "HSE06 single point with band energies (24 atoms, 10 k-points, bands at 1 k-point): 35 s on 16 vCPUs (AMD EPYC).", "HSE06 single point (24 atoms, 32 k-points): 76 s on 32 vCPUs (AMD EPYC).", "HSE06+SOC single point with band energies (24 atoms, 10 k-points, bands at 1 k-point): 2.5 min on 32 vCPUs (AMD EPYC).", "Together these used 2.8 vCPU-hours."]}}